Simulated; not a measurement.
{"formula": "NiPdGe", "space_group": "P4/nmm", "property": "core-level shift in X-ray photoemission", "of": {"line": "Ni 2p", "reference": "NiAl, in space group 221"}, "method": {"name": "r²SCAN without spin–orbit coupling, with a core electron lifted to the Fermi level on one atom in a supercell of 48 atoms, and the valence electrons relaxed (ΔSCF). Our own script subtracts the reference crystal's result", "program": "VASP 6.6.1", "known_error": "In our tests on 43 lines of metals it missed the measured shifts by 0.3 eV on average, and Pd's and Pt's in intermetallics were about 0.6 too high."}, "notes": ["A positive shift is a higher binding energy than the reference's. The initial-state part is from the level's depth in the ground state, and the screening part is positive where the hole is screened less well than in the reference. Satellites, vibrations and surfaces are left out.", "The level's depth is from the crystal's own cell, and the screening part from two runs of the supercell with the same settings, with the hole and without. There the hole's atom is a species of its own, and the others may have softer PAW files.", "The reference was calculated at its measured structure."], "caution": "The crystal's structure or ground state is in some doubt; see the notes after the results.", "values": {"binding_energy_from_the_fermi_level_eV": 852.88, "binding_energy_shift_eV": 0.08, "initial_state_part_eV": 0.1, "screening_part_eV": -0.02, "counted_from": "the Fermi level", "reference_counted_from": "the Fermi level"}, "structure": {"origin_choice": 2, "cell": {"a": 3.609, "c": 6.214}, "sites": [["Ni", "2a", 0.75, 0.25, 0], ["Pd", "2c", 0.25, 0.25, 0.3604], ["Ge", "2c", 0.25, 0.25, 0.7561]], "relaxed_in": "r²SCAN", "starting_structure": "a calculated one from the Materials Project"}, "ground_state": {"method": "r²SCAN", "program": "our DFT code", "energy_above_hull_meV_per_atom": 0, "magnetic_order": "none"}, "notes_on_the_results": {"notes": ["The remaining notes are on the crystal's structure and ground state.", "Learned potentials relaxed some other structures of this formula and put them higher, and DFT didn't calculate them, so one may still be lower."]}, "run_times": {"this_property": ["VASP, r²SCAN ground state with its core levels, 2 runs: 33 s (2 atoms, 8,788 k-points) and 64 s (6 atoms, 1,152 k-points) on 16 vCPUs (Intel Xeon).", "VASP, r²SCAN ΔSCF core-level binding energy from a ground state and a core-hole run, 2 runs: 3.7 min (32 atoms, 4×4×4 k-mesh) and 11 min (48 atoms, 45 k-points) on 16 vCPUs (AMD EPYC).", "Together these used 4.4 vCPU-hours.", "Its runs, timed or not, include those on its reference."]}}